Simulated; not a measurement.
{"formula": "SnO", "space_group": "Pbcm", "property": "spin–orbit splittings at the band edges", "method": {"name": "r²SCAN with spin–orbit coupling", "program": "our DFT code", "known_error": "In our tests on 11 semiconductors with no atom heavier than tellurium, r²SCAN's split-off energies were typically 5% under the measured ones (in Carrier and Wei, arXiv:cond-mat/0403409), while its gaps are usually too narrow, and its spin splittings have had only one test against measurement (Sakano et al., arXiv:1205.3005)."}, "notes": ["The bands, and so the gap, were made self-consistent with spin–orbit coupling, with no atom moved.", "The crystal has an inversion, which with time reversal keeps every level twofold, so no band's spins are split.", "Coordinates of k are in the reciprocal axes of the conventional cell.", "The remaining notes are on the crystal's structure and ground state.", "The gap in r²SCAN+rVV10 is typically 20 to 30% too narrow, by our tests."], "caution": "The crystal's structure or ground state is in some doubt; see the notes after the results.", "values": {"r²SCAN_gap_without_the_coupling_eV": 1.92, "r²SCAN_gap_with_the_coupling_eV": 1.91, "valence_top_at": "near k = (0.08, 0.29, 0)", "conduction_bottom_at": "near k = (0.5, 0.44, 0.35)", "valence_spin_splitting_meV": 0, "valence_spin_splitting_coefficient_α_eV_Å": 0, "conduction_spin_splitting_meV": 0, "conduction_spin_splitting_coefficient_α_eV_Å": 0}, "measured": ["Measured on SnO (P4/nmm): band gap 0.7 eV.", "Measured on SnO (P4/nmm): band gap 0.7 eV (indirect, optical absorption)."], "structure": {"cell": {"a": 5.86, "b": 5.486, "c": 4.41}, "sites": [["Sn", "4d", 0.2262, 0.0174, 0.25], ["O", "4d", 0.1175, 0.3929, 0.25]], "relaxed_in": "r²SCAN+rVV10", "starting_structure": "a calculated one from the Open Quantum Materials Database"}, "ground_state": {"method": "r²SCAN+rVV10", "program": "our DFT code", "energy_above_hull_meV_per_atom": 90, "magnetic_order": "none"}, "repeats": [{"of": "a study of the band edges with spin–orbit coupling", "report": ["VASP calculated the crystal again in r²SCAN with spin–orbit coupling, self-consistently and with no atom moved. VASP's levels were taken at the k-points of our DFT code's edges. The bands without the coupling are our DFT code's.", "Band gap with the coupling: 1.92 eV, indirect, from a point near k = (0.08, 0.29, 0) to a point near k = (0.5, 0.44, 0.35). Here k is in the reciprocal axes of the conventional cell.", "Without the coupling, neither edge is a threefold level that lies clear of the other bands, so no split-off energy is given.", "The crystal has an inversion, which with time reversal keeps every level twofold, so no band's spins are split."]}], "notes_on_the_results": {"notes": ["Without the coupling, neither edge is a threefold level that lies clear of the other bands, so no split-off energy is given.", "The remaining notes are on the crystal's structure and ground state.", "Another structure of this formula, a measured one (COD 1100021) in space group P4/nmm, lies 51 meV per atom below the crystal."]}, "run_times": {"this_property": ["Our DFT code, r²SCAN single point, 2 runs (8 atoms): 6 s (72 k-points) and 10 s (280 k-points) on 4 vCPUs (AMD EPYC).", "Our DFT code, r²SCAN single point with band energies, 3 runs (8 atoms, 72 k-points): from 6 s (bands at 10 k-points) to 10 s (bands at 104 k-points) on 4 vCPUs (AMD EPYC), summing to 25 s.", "Our DFT code, r²SCAN+SOC single point with band energies (8 atoms, 72 k-points, with a search for the band edges over many further k-points): 8 s on 16 vCPUs (AMD EPYC).", "Together these used 4.9 vCPU-minutes."]}}